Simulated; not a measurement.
{"fragment": "ZrCp2Cl2", "formula": "ZrC10H10Cl2", "abbreviations": {"Cp": "cyclopentadienyl, C5H5"}, "face": "D0₂₃-ZrAl₃(110)", "about": "Part of a network of reactions for the thermal atomic layer deposition of ZrAl3 on itself. The slab was cut from the crystal at rev-vdW-DF2's lattice (a = 4.007, c = 17.296 Å), and is 8.6 Å thick, with its lowest 57% of atoms held and Al outermost. In rev-vdW-DF2 it had the lowest surface energy of 26 endings of 5 low-index faces that aren't polar, each in its smallest cell, at chemical potentials midway between those of the film's equilibria with its two neighbouring solids. In rev-vdW-DF2's tests of this slab with Cl, CO and an adatom, a finer k-mesh than the energies' moved an energy of adsorption by up to 0.03 eV (1.9%), a wider cell (where the site was the same) by 0.01 eV (0.7%), and more held layers by 0.05 eV (3.6%), where the percentages are of those energies' mean size. The film is taken to be this form of the crystal, though it may grow in another, or be amorphous.", "method": "Plane-wave PAW DFT. rev-vdW-DF2 made the structures and vibrations, from starts that learned potentials proposed, and r²SCAN+rVV10, optB88-vdW and RPBE are single points on those structures. optB88-vdW is close kin to rev-vdW-DF2, so their agreement shows little, and RPBE has no dispersion, so it binds large fragments too weakly. A star marks what is adsorbed. Each fragment is alone in its cell on a clean face, where a film that grows is crowded and rough. Energies are electronic, with no zero-point energy unless they say so. The slab is Al110Zr30, with its lowest 80 atoms held, in a cell of 2.45 nm² by 30 Å, with a dipole correction. Its k-mesh is 2×2 shifted for structures and 2×2 shifted for energies, which are extrapolated from a Gaussian smearing of 0.2 eV. Each energy had a search for lower electronic states. rev-vdW-DF2's also tested for a magnet, and the other methods have spin only where it found one. Free molecules and solids were relaxed in rev-vdW-DF2 too, in cells and meshes of their own, and each method has one cutoff for them and the slab. Atoms count as bonded within 1.22 times the sum of their covalent radii plus 0.1 Å, and hollows of different stacking aren't told apart. Wavenumbers are with the slab held still, so by the reduced mass the stretch of a bond to one of its atoms is too low, by up to about half where that atom is much the lighter.", "search": "The learned potential PET-MAD relaxed 112 starts, which were made by bringing the free molecule down onto the face, so a form that lies behind a barrier isn't among them. It then tried 96 changes to the lowest. Another learned potential relaxed 144 more starts. DFT relaxed 4 of the proposed structures. Its metal stayed off the slab. ", "known_errors": ["Against 9 binding energies of H, O and small molecules on Ru, Rh and Ir, derived from measurements, the mean absolute error was 0.33 eV (29% of the mean size) in rev-vdW-DF2, 0.49 (43%) in r²SCAN+rVV10, 0.33 (29%) in optB88-vdW and 0.29 (25%) in RPBE. In rev-vdW-DF2, all of them were too strong. RPBE's error is mostly that of NH₃ and two alkanes, which it binds too weakly or not at all. In rev-vdW-DF2, 7 differences between them of over 0.2 eV (0.61 on average) were 25% off, and 100% had the right sign. So rev-vdW-DF2 missed our pass mark (0.2 eV and 25%, with differences under 50% off and 85% right in sign). Trends between faces are barely tested. No measured case had a halogen, a precursor or a large ligand, or was on Mo or a compound.", "In all 26 whole reactions that were checked against tabulated enthalpies (of metal halides, carbonyls and RuO₄), all four methods put the way from the gaseous precursor to the film too far uphill, by a mean 1.6 to 1.9 eV a molecule (47% to 57% of the mean size). Their spread doesn't show this error, and how it's shared among the steps is unknown.", "A random 75 early fragments were searched again, about three times as hard and from another seed. In rev-vdW-DF2 that found a state over 0.1 eV lower (3% of a mean formation energy) in 6 of them, by at most 0.8 eV. The larger ones among them had had about 50 to 65 starts on PET-MAD, where later ones have 112."], "adsorption_energy_eV": {"reaction": "ZrCp2Cl2(g) → ZrCp2Cl2*", "rev-vdW-DF2": -0.99, "r²SCAN+rVV10": -1.04, "optB88-vdW": -1.1, "RPBE": -0.01, "range": "1.09 eV, 139% of their mean size (0.11 eV without RPBE)", "signs": "too near zero to tell"}, "formation_energy_eV": {"reaction": "Zr(solid) + 10 CH4(g) + 2 HCl(g) → ZrCp2Cl2* + 16 H2(g)", "rev-vdW-DF2": 5.55, "r²SCAN+rVV10": 6.57, "optB88-vdW": 5.2, "RPBE": 8.26, "range": "3.06 eV, 48% of their mean size (1.37 eV without RPBE)", "signs": "agree"}, "desorption": {"about": "Whole, by detailed balance with an ideal gas, assuming that every collision sticks with no barrier, on 15 sites a nm². It may react sooner. The adsorbate's atoms vibrate harmonically on a rigid slab, with imaginary modes and those under 50 cm⁻¹ raised to that, which understates the entropy of what is loosely bound.", "°C": [200, 300, 400], "rev-vdW-DF2_zero_point_change_on_adsorbing_eV": -0.0, "free_energy_of_adsorption_at_10_Pa_eV": {"rev-vdW-DF2": [0.36, 0.63, 0.89], "r²SCAN+rVV10": [0.31, 0.57, 0.84], "optB88-vdW": [0.25, 0.52, 0.78]}, "log10_rate_constant_per_s": {"rev-vdW-DF2": [7.5, 9.1, 10.3], "r²SCAN+rVV10": [6.9, 8.7, 9.9], "optB88-vdW": [6.3, 8.2, 9.5], "range": [1.2, 0.9, 0.8]}, "unbound_at_this_structure_or_too_weakly_bound_for_a_rate_in": ["RPBE"]}, "in_rev-vdW-DF2": {"bonded": "Cl to 1 Al (×2)", "bonds_to_the_slab_Å": {"Cl22–Al(s)": [2.45], "Cl23–Al(s)": [2.45]}, "own_bonds_Å": {"Zr1–C2": 2.5, "Zr1–C4": 2.5, "C2–C4": 1.42, "Zr1–C6": 2.51, "C4–C6": 1.42, "Zr1–C8": 2.5, "C6–C8": 1.42, "Zr1–C10": 2.5, "C2–C10": 1.42, "C8–C10": 1.43, "Zr1–C12": 2.49, "Zr1–C14": 2.54, "C12–C14": 1.42, "Zr1–C16": 2.53, "C14–C16": 1.41, "Zr1–C18": 2.48, "C16–C18": 1.42, "Zr1–C20": 2.47, "C12–C20": 1.42, "C18–C20": 1.42, "Zr1–Cl22": 2.54, "Zr1–Cl23": 2.53}, "bader_charge_e": -0.55, "bader_charges_e": {"Zr1": 1.92, "C2": -0.14, "C4": -0.15, "C6": -0.13, "C8": -0.15, "C10": -0.15, "C12": -0.17, "C14": -0.13, "C16": -0.14, "C18": -0.17, "C20": -0.15, "Cl22": -0.78, "Cl23": -0.78}, "work_function_eV": {"clean": 4.21, "with_it": 3.42}, "moment_of_the_cell_μB": 0.3, "largest_move_of_a_slab_atom_Å": 0.1, "wavenumbers_cm-1": "30 34 35 46 49 61 66 75 114 121 144 164 170 225 238 270 279 280 314 335 344 595 597 601 603 777 783 789 797 799 818 829 829 831 833 877 884 887 910 1000 1003 1004 1012 1046 1052 1057 1058 1118 1122 1243 1251 1353 1355 1356 1365 1419 1423 1424 1429 3108 3116 3131 3131 3133 3136 3144 3150 3151 3157", "poses_and_their_eV_above_it_on_the_structures_mesh": [["Cl to 1 Al (×2)", 0.0], ["Cl to 1 Al", 0.15]], "structure_Å": "Zr1 0.00 0.00 4.09; C2 -1.84 -1.03 5.43; H3 -2.87 -0.75 5.21; C4 -1.13 -2.11 4.83; H5 -1.50 -2.77 4.05; C6 0.18 -2.14 5.40; H7 0.97 -2.84 5.14; C8 0.28 -1.08 6.33; H9 1.15 -0.83 6.93; C10 -0.98 -0.39 6.35; H11 -1.22 0.47 6.97; C12 -0.04 2.44 4.57; H13 -0.95 2.89 4.94; C14 0.35 2.35 3.20; H15 -0.23 2.68 2.35; C16 1.61 1.71 3.14; H17 2.14 1.46 2.23; C18 2.02 1.40 4.47; H19 2.95 0.91 4.76; C20 1.00 1.87 5.35; H21 1.03 1.82 6.44; Cl22 1.28 -1.47 2.46; Cl23 -1.91 0.15 2.43; Al(s) 1.06 -1.09 0.06; Al(s) -1.35 0.37 0.05"}, "run_times": ["a search for a fragment's poses with the learned potential PET-MAD (163 atoms): 2,046 s on 16 vCPUs (AMD EPYC).", "relaxations with a learned potential, and not DFT (163 atoms): 21 s on one shared H100.", "rev-vdW-DF2 relaxation of a slab, 5 runs (140 to 163 atoms): 65 to 1,480 s each on 16 vCPUs (AMD EPYC, Intel Xeon).", "rev-vdW-DF2 single point on a slab, with a search for lower electronic states, 3 runs (140 to 163 atoms): 97 to 773 s each on 16 vCPUs (AMD EPYC, Intel Xeon).", "r²SCAN+rVV10 single point on a slab, with a search for lower electronic states, 2 runs (140 to 163 atoms): 175 to 2,098 s each on 16 vCPUs (AMD EPYC, Intel Xeon).", "optB88-vdW single point on a slab, with a search for lower electronic states, 2 runs (140 to 163 atoms): 56 to 548 s each on 16 vCPUs (AMD EPYC, Intel Xeon).", "RPBE single point on a slab, with a search for lower electronic states, 2 runs (140 to 163 atoms): 41 to 264 s each on 16 vCPUs (AMD EPYC).", "rev-vdW-DF2 force constants of an adsorbate by finite differences in the DFT code, 4 runs (163 atoms): 2,022 to 7,512 s each on 16 vCPUs (AMD EPYC, Intel Xeon)."]}